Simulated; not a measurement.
{"formula": "MoMn2GeN", "space_group": "P4/mmm", "property": "electric field gradients and quadrupole couplings", "method": {"name": "r²SCAN", "program": "dft", "known_error": "In our tests on 74 crystals, none a known magnet or with a U, 83 quadrupole couplings lay typically 10% from the measured ones, but small ones can be far off, and in four salts with nearly degenerate d orbitals Fe's Mössbauer splittings were mostly 1.6 to 3 times too large."}, "notes": ["The gradients are for atoms at rest. Vzz is the tensor's principal value of largest size. A coupling is the size of eQVzz/h, for the isotope's tabulated quadrupole moment Q (Stone, IAEA, INDC(NDS)-0833, 2021).", "The gradients are those of the magnetic state, whose order, uneven filling of the orbitals or slight distortion can give a site a gradient or an asymmetry that the structure's symmetry forbids. Where it makes a site's atoms differ, the largest is given. An NQR line leaves out the hyperfine field of that order, which would split it.", "The remaining notes are on the crystal's structure and ground state.", "r²SCAN can give a metal moments that are too large, or that the real one lacks, and can choose the wrong order."], "caution": "Some of these results are doubtful; see the notes after them.", "structure": {"cell": {"a": 3.929, "c": 4.097}, "sites": [["Mo", "1a", 0, 0, 0], ["Mn", "2e", 0, 0.5, 0.5], ["Ge", "1c", 0.5, 0.5, 0], ["N", "1b", 0, 0, 0.5]], "relaxed_in": "r²SCAN", "starting_structure": "a calculated one from the Alexandria database"}, "values": {"sites": {"Mo": {"Vzz_1e21_V_per_m2": -16.9, "asymmetry": 0.0, "isotope": "95Mo", "quadrupole_coupling_size_MHz": 8.98, "highest_NQR_line_MHz": 2.7}, "Mn": {"Vzz_1e21_V_per_m2": -6.59, "asymmetry": 0.91, "Vzz_axis": "at right angles to c (towards a neighbouring N)", "isotope": "55Mn", "quadrupole_coupling_size_MHz": 52.6, "highest_NQR_line_MHz": 14.1}, "Ge": {"Vzz_1e21_V_per_m2": 2.06, "asymmetry": 0.0, "isotope": "73Ge", "quadrupole_coupling_size_MHz": 9.75, "highest_NQR_line_MHz": 1.62}, "N": {"Vzz_1e21_V_per_m2": -2.49, "asymmetry": 0.0, "isotope": "14N", "quadrupole_coupling_size_MHz": 1.23, "highest_NQR_line_MHz": 0.923}}}, "ground_state": {"method": "r²SCAN", "program": "dft", "energy_above_hull_meV_per_atom": 114, "magnetic_order": "antiferromagnetic", "kind_of_order_is_decided_in_this_method": false}, "notes_on_the_results": {"notes": ["By Löwdin's projections, Mn's d orbitals hold 5.68 electrons, and dxy + dx²−y² − (dxz + dyz)/2 − dz² is +0.08, with z along the axis of Vzz. These counts move charge from anions to cations, so they compare only between sites with like neighbours, and to about 0.03 electron. A positive imbalance makes Vzz more positive, but uneven p orbitals, which aren't counted, often outweigh it.", "At Mo, Ge and N, a coarser mesh of k-points may change the gradient by up to a quarter, or by 0.04 × 10²¹ V/m² where it is small.", "Where the asymmetry is near 1, Vzz's sign and axis say little.", "The remaining notes are on the crystal's structure and ground state.", "The magnetic order is undecided, since the lowest states are too close to rank with confidence."]}, "run_times": {"this_property": ["r²SCAN single point with electric field gradients, 2 runs (10 atoms, spin-polarised): 53 s (1,440 k-points) and 2.5 min (3,150 k-points) on 16 vCPUs (Intel Xeon).", "r²SCAN single point (10 atoms, 648 k-points, spin-polarised): 2.7 min on 4 vCPUs (Intel Xeon).", "Together these used 66 vCPU-minutes."]}}